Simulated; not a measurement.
{"formula": "Ra2PoO4", "space_group": "I4/mmm", "property": "refractive index and optical absorption", "method": {"name": "r²SCAN by independent particles, moved to HSE06's gap, without excitons, local fields, phonons or spin–orbit coupling", "program": "dft", "known_error": "In our test on PbTe, whose gap spin–orbit coupling nearly closes, this method falsely made it a solar cell of 28% efficiency."}, "notes": ["If p, d or f levels of Po form a band edge, spin–orbit coupling mixes them, which can shrink the spread between polarisations.", "The onsets share the error of HSE06's gap. We have no test against measurement on compounds of Po or At, and in our tests on 56 of Tl, Pb or Bi, HSE06 without spin–orbit coupling missed the measured gap by 0.5 eV on average, and was usually too wide.", "Coordinates of k are in the reciprocal axes of the conventional cell.", "The remaining notes are on the crystal's structure and ground state.", "Rough estimates, from structures that learned potentials relaxed, put some other structures of this formula higher, and DFT didn't calculate them.", "Nearly all the compounds of Po and Ra from which the hull is built are copies of like elements' compounds, so a missing competing phase is likelier than usual.", "The ground state's two gaps alone don't show whether spin–orbit coupling has inverted the bands.", "Without spin–orbit coupling, the gap in r²SCAN of a compound of Pb, Bi or Po can be far wider than the real one, as it is in PbTe and Bi₂Te₃.", "With spin–orbit coupling a gap in r²SCAN is usually too narrow, unless the bands are inverted, so it needn't be nearer the real one than the gap without."], "caution": "Some of these results are doubtful; see the notes after them.", "values": {"refractive_index_at_long_wavelengths": 2.55, "electronic_permittivity": 6.5, "refractive_index_at_589_nm": 2.31, "refractive_index_at_589_nm_by_polarisation": {"across c": 2.32, "along c": 2.36}, "birefringence_at_long_wavelengths": 0.432, "birefringence_at_589_nm": 0.041, "abbe_number": null, "onset_of_direct_absorption_at_1_per_μm_eV": 0.95, "onset_above_band_gap_eV": 0.0, "onset_of_direct_absorption_at_10_per_μm_eV": 2.69, "direct_absorption_at_589_nm_per_μm": 9.2, "efficiency_of_an_ideal_solar_cell_0.5_μm_thick_by_direct_absorption_percent": 30.5}, "structure": {"cell": {"a": 4.442, "c": 13.953}, "sites": [["Ra", "4e", 0, 0, 0.3528], ["Po", "2a", 0, 0, 0], ["O", "4c", 0, 0.5, 0], ["O", "4e", 0, 0, 0.1626]], "relaxed_in": "r²SCAN", "starting_structure": "a guess, made by putting other elements into another crystal's structure, with its cell estimated from like compounds, by learned potentials and a fit to DFT's volumes"}, "ground_state": {"method": "r²SCAN", "program": "dft", "energy_above_hull_meV_per_atom": 0, "magnetic_order": "none"}, "notes_on_the_results": {"notes": ["Spin–orbit coupling takes much of HSE06's gap, so this spectrum, which lacks it, may be far from the real one.", "Every transition is moved up by 0.34 eV, which makes the least direct gap 0.94 eV, as in HSE06. That is also its band gap.", "The transition across r²SCAN's least direct gap, at the zone-boundary point k = (0.5, 0.5, 0), is allowed: its Kane energy 2|p|²/m is 2.88 eV, as a mean over polarisations (4.3 across c and 0.00 along c).", "Some polarisation reaches 1 per μm at 0.94 eV, and at 2.68 eV all of them do, a spread of 1.73 eV. By axis, it is first reached at 0.94 eV across c and 2.68 eV along c.", "Up to 8 eV, the mean ε₂, smoothed by 0.1 eV, has peaks of 2.9 at 1.6 eV, 3.1 at 3.8 eV, 5.8 at 5.3 eV and 6.5 at 6.0 eV.", "Light of 589 nm lies above the direct gap, so the index there is the real part of a complex one, which we haven't tested and which can change fast with the wavelength. The mean index doesn't rise from 656 nm to 486, where it is 2.34 and 2.32, so it has no Abbe number.", "Sunlight (AM1.5G) offers 51.2 mA/cm² above the band gap of 0.94 eV, of which a film 500 nm thick on a mirror, with no reflection at its front, absorbs 50.5. With only the radiative loss of a perfect absorber with that gap, a film's efficiency would be 30.5%.", "Spin–orbit coupling, which is left out, narrows the least direct gap by 0.75 eV, and may move the onsets by as much. The absorption at 589 nm could then be much stronger. A solar cell's efficiency could be far from this one.", "Spin–orbit coupling may invert these bands, which would make this spectrum's edge false."]}, "run_times": {"this_property": ["HSE06 single point with band energies (7 atoms, 147 k-points, bands at 2 k-points): 16 s on 16 vCPUs (Intel Xeon).", "r²SCAN single point with independent-particle optics, 2 runs (7 atoms, 243 k-points): 21 s (1 k-point for the optics, 21 empty bands) and 3.7 min (38 empty bands, k·p interpolation between the k-points) on 4 vCPUs (Intel Xeon).", "Together these used 20 vCPU-minutes."]}}